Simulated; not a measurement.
{"formula": "LiAgSn2Se4", "space_group": "Fmm2", "property": "band gap", "method": {"name": "HSE06, without phonons or spin–orbit coupling, but for the values that name the coupling", "program": "dft", "known_error": "In our tests HSE06 closed several narrow gaps, of up to 0.3 eV, and an optical one of 0.75 eV. A zero can also be false where the real crystal has a lower symmetry."}, "notes": ["The calculation keeps the crystal's symmetry, so it could miss a gap that needs orbitals or charges to order, or atoms to pair."], "structure": {"cell": {"a": 8.14, "b": 10.088, "c": 10.083}, "sites": [["Li", "4a", 0, 0, 0], ["Ag", "4a", 0, 0, 0.5014], ["Sn", "8b", 0.25, 0.25, 0.2546], ["Se", "8c", 0, 0.2467, 0.0834], ["Se", "8d", 0.2412, 0, 0.8397]], "relaxed_in": "r²SCAN+rVV10", "starting_structure": "a calculated one from the Alexandria database"}, "values": {"band_gap_eV": 0.0, "band_gap_with_spin_orbit_eV": 0.0}, "ground_state": {"method": "r²SCAN+rVV10", "program": "dft", "energy_above_hull_meV_per_atom": 72, "band_gap_eV": 0.0, "band_gap_with_spin_orbit_eV": 0.0, "magnetic_order": "none"}, "notes_on_the_results": {"notes": ["When HSE06 is made self-consistent with spin–orbit coupling, any gap is still under 0.05 eV."]}, "run_times": {"this_property": ["HSE06 single point with band energies (8 atoms, 105 k-points, bands at 6 k-points): 60 s on 16 vCPUs (Intel Xeon).", "HSE06 single point (8 atoms, 105 k-points): 17 s on 16 vCPUs (AMD EPYC).", "HSE06+SOC single point with band energies (8 atoms, 105 k-points, bands at 3 k-points): 2.5 min on 32 vCPUs (AMD EPYC).", "Together these used 1.7 vCPU-hours."]}}